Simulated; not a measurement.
{"material": "amorphous SiO₂/largely crystalline HfO₂ with an oxide layer of 75% Sc and 25% P", "family": "dipole layers between amorphous silica and largely crystalline hafnia", "design": {"dopant": "P", "codopant": "Sc", "share": 75}, "added_cations_1e14_per_cm2": {"P": 1.81, "Sc": 5.44}, "method": "Learned potentials made this structure. NEP89 quenched the two films, and PET-MAD relaxed them, and then, with every mass set to 25 u, melted the middle of the stack at 5000 K, held it at 3200 K for 4.5 ps, cooled it to 1400 K in 9 ps and then to 100 K, and relaxed it. r²SCAN at 500 eV (PAW, Γ point, dipole correction) then relaxed it for up to 12 steps, towards 0.12 eV/Å. Atoms tagged 0 stayed where the potentials put them, and those tagged 2 moved as one body. The undoped stacks' and crystalline oxides' values were calculated beforehand in the DFT code, with the same PAW files. A threshold shift is the vacuum step of a blank, which is the same stack with a layer of HfO₂, less this stack's. In trials with P alone, no chain of bonds joined the silica to the hafnia in 3 of 16 cells. The shift of such a cell is that of two separate faces with the oxide between them, and not of a bonded gate stack.", "check_against_measurements": "This method missed its check: for six elements, differences between mean shifts were 0.32 V off, where 0.25 was allowed and predicting no change gives 0.44. That supports a large change's direction, and not its size. The other quantities are unchecked. No measured shift was compared for P. Measured with Sc alone, in other stacks: −0.05 V for a whole film of its oxide, with fixed charge taken out (Adachi et al., ECS Transactions 11(4), 157, 2007).", "limits": "There is no silicon channel, gate metal or fixed charge, and the layer was put at the interface by hand. The potentials have no explicit long-range electrostatics. PET-MAD's energies favour large dipoles more than r²SCAN's do, so it probably exaggerates differences between layers. The slab's free faces can set its gap. The melt's height is fixed by an assumed volume for each oxide, which the added thickness mostly repeats.", "note": "This is one small glass. Its step scatters from glass to glass by 0.6 to 1.2 V, depending on the layer, so only the mean of many is a prediction. A state's shares are as the DFT code divides it among the atoms, and another division would give other shares.", "zero_of_the_shifts": "The blank only adds HfO₂ to HfO₂, which should shift nothing, yet its vacuum step lies 0.26 ± 0.05 V from that of the stack with no layer, for an unknown cause. So the zero of these shifts is unsure by about that much, and those from the blank were mostly more negative than the measured ones. This layer's mean shift is negative from the blank and positive from the stack with no layer, so the calculation doesn't show which way it moves a threshold.", "threshold_shift_of_all_cells_V": {"mean": -0.219, "standard_error": 0.077, "cells": 128, "mean_from_the_stack_with_no_layer": 0.046}, "r2SCAN": {"vacuum_step_hafnia_less_silica_eV": -2.765, "slab_gap_eV": 3.343, "highest_filled_state_shares": {"O": 0.96, "Si": 0.04, "Hf": 0.0, "Sc": 0.0, "P": 0.0}, "lowest_empty_state_shares": {"O": 0.4, "Si": 0.0, "Hf": 0.59, "Sc": 0.01, "P": 0.0}, "threshold_shift_V": 1.138, "largest_force_left_eV_per_angstrom": 0.072, "dopants": {"P": {"effective_coordination_number": 3.95, "oxygen_bond_angstrom": 1.549, "share_of_its_oxygens_on_Si": 0.0, "share_of_its_oxygens_on_Hf": 0.5}, "Sc": {"effective_coordination_number": 4.84, "oxygen_bond_angstrom": 2.08, "share_of_its_oxygens_on_Si": 0.2, "share_of_its_oxygens_on_Hf": 0.68}}, "Si_O_Si_bridges": 44, "oxygens_on_one_Si": 8, "O_O_bonds": 0}, "structure_from_the_learned_potentials": {"cell_angstrom": [10.5, 10.5, 29.0], "elements": "O O O Si O Si Si Si O O O O O O Si O Si Si O O O O O O Si O Si O O Si Si Si O Si O O O Si Si O O O O O O O O Si O O O Si O Si O O O O O O Si O Si O Si O Si O Si O Si O O O O O O O Hf O O O O O O Hf Hf Hf O Hf O Hf O O Hf O O O O O O O O O O Hf O O Hf O O O O Hf O Hf Hf O O O O Hf O Hf O O Hf O O O Hf Hf O O Hf Hf Hf Hf O Hf Hf O O Hf Sc P O Sc O Sc O Sc P O O O O Sc O O O O O O O Sc", "tags": "1010001111111110011110001100010101011111001110111010111000000010011100001121121121221222111112221212112112221122111122222121122111112122222122211111111111111111111111", "positions_angstrom": [[6.809, 6.958, 10.842], [4.009, 0.845, 5.652], [2.73, 4.277, 12.556], [4.506, 9.771, 5.767], [3.148, 3.468, 6.119], [2.521, 4.906, 6.716], [4.154, 3.87, 8.978], [9.502, 2.915, 8.997], [8.52, 4.283, 15.036], [0.629, 4.804, 11.017], [1.378, 2.398, 11.717], [5.192, 9.805, 12.116], [3.982, 6.968, 10.576], [0.481, 5.157, 13.595], [6.136, 2.376, 12.571], [4.399, 2.02, 8.012], [7.486, 9.611, 5.958], [3.051, 2.769, 11.842], [4.619, 2.928, 12.857], [3.348, 1.136, 12.014], [7.606, 9.58, 11.29], [7.993, 0.663, 5.817], [10.472, 0.589, 6.201], [8.596, 8.468, 5.544], [6.236, 10.377, 11.037], [8.494, 7.623, 12.706], [9.773, 7.464, 6.1], [3.448, 8.718, 5.056], [9.188, 4.302, 8.229], [3.622, 10.113, 12.417], [3.411, 1.947, 6.714], [7.808, 7.429, 14.187], [0.634, 7.739, 5.21], [0.431, 3.218, 10.751], [2.069, 1.305, 7.373], [3.429, 9.782, 13.981], [2.743, 9.168, 11.454], [8.063, 8.019, 11.189], [1.473, 5.262, 12.325], [9.279, 2.915, 10.622], [2.666, 6.396, 6.008], [0.243, 10.16, 8.597], [9.324, 8.129, 10.128], [3.494, 3.22, 10.289], [1.888, 6.798, 12.081], [9.349, 5.873, 6.027], [5.742, 10.006, 9.563], [2.524, 7.686, 10.886], [1.431, 7.884, 9.669], [8.902, 1.745, 8.095], [6.405, 1.504, 11.242], [9.834, 4.478, 6.741], [5.36, 4.884, 9.579], [7.101, 4.508, 14.249], [0.642, 2.868, 9.159], [1.863, 9.152, 6.896], [10.144, 7.732, 7.677], [6.03, 9.548, 5.185], [9.42, 3.087, 5.935], [0.948, 4.583, 6.89], [9.185, 1.55, 6.495], [3.348, 5.159, 8.073], [5.445, 6.497, 9.992], [7.209, 9.273, 7.521], [2.166, 7.961, 5.782], [7.081, 3.668, 12.846], [0.034, 8.518, 9.057], [6.858, 6.082, 14.05], [1.078, 0.036, 7.257], [4.611, 9.432, 7.365], [5.838, 8.989, 8.319], [5.655, 7.423, 8.708], [8.808, 2.578, 18.374], [3.264, 4.234, 20.133], [1.789, 4.272, 23.892], [7.682, 1.398, 16.432], [8.369, 7.791, 19.437], [4.228, 0.763, 23.942], [6.963, 0.106, 15.218], [8.48, 4.284, 20.247], [1.824, 2.525, 21.935], [6.078, 3.803, 15.357], [1.788, 0.772, 23.888], [7.041, 7.766, 23.893], [8.476, 0.524, 19.781], [5.666, 4.266, 22.419], [0.417, 4.269, 22.416], [8.334, 6.015, 23.516], [0.722, 4.321, 20.302], [7.409, 2.459, 19.856], [5.604, 5.98, 18.359], [1.855, 6.046, 19.828], [9.024, 7.09, 15.226], [4.231, 4.265, 23.943], [5.665, 0.764, 22.42], [9.478, 0.768, 23.944], [9.302, 9.591, 17.105], [1.826, 9.517, 21.934], [0.847, 9.483, 15.51], [9.481, 4.267, 23.942], [2.705, 1.677, 15.369], [0.75, 7.814, 20.304], [9.797, 2.52, 22.126], [0.797, 0.801, 20.327], [8.184, 5.188, 17.949], [8.332, 9.515, 23.518], [9.802, 9.52, 22.129], [4.549, 2.515, 22.129], [7.216, 9.452, 19.851], [3.475, 2.522, 18.057], [7.076, 6.018, 21.933], [9.8, 6.017, 22.123], [5.06, 0.739, 16.186], [4.619, 4.2, 18.691], [5.889, 7.782, 20.21], [9.918, 4.276, 18.68], [8.331, 2.517, 23.519], [4.55, 9.514, 22.126], [7.077, 9.511, 21.936], [7.04, 4.269, 23.889], [1.79, 7.766, 23.886], [4.798, 0.775, 18.28], [1.826, 6.014, 21.93], [10.226, 5.537, 15.29], [0.101, 4.096, 16.647], [4.551, 6.015, 22.126], [0.414, 0.77, 22.419], [3.353, 0.716, 19.861], [0.822, 9.611, 18.432], [5.948, 4.23, 20.26], [2.149, 9.54, 19.822], [2.213, 2.424, 19.917], [9.482, 7.765, 23.939], [0.315, 6.156, 18.464], [0.417, 7.766, 22.414], [5.669, 7.764, 22.419], [3.081, 6.014, 23.515], [3.08, 2.516, 23.518], [4.23, 7.764, 23.943], [7.271, 5.903, 19.673], [3.082, 9.513, 23.517], [7.074, 2.515, 21.936], [7.037, 0.766, 23.889], [4.716, 7.87, 18.298], [1.634, 2.777, 16.599], [10.076, 10.249, 15.889], [0.102, 1.124, 16.468], [10.081, 0.84, 18.541], [3.242, 4.455, 15.872], [7.668, 3.274, 16.714], [9.065, 10.399, 14.76], [10.097, 8.025, 18.442], [2.901, 5.838, 16.475], [5.96, 0.793, 20.146], [6.256, 1.374, 13.874], [3.927, 6.994, 16.494], [6.917, 8.646, 14.757], [2.783, 10.168, 15.7], [0.866, 2.557, 18.471], [6.041, 9.473, 18.19], [3.205, 7.698, 19.592], [3.511, 9.642, 17.804], [6.069, 2.692, 18.245], [2.858, 5.438, 18.025], [1.568, 6.361, 15.968], [4.542, 2.428, 14.965]]}, "structure_after_r2SCAN": {"cell_angstrom": [10.5, 10.5, 29.0], "elements": "O O O Si O Si Si Si O O O O O O Si O Si Si O O O O O O Si O Si O O Si Si Si O Si O O O Si Si O O O O O O O O Si O O O Si O Si O O O O O O Si O Si O Si O Si O Si O Si O O O O O O O Hf O O O O O O Hf Hf Hf O Hf O Hf O O Hf O O O O O O O O O O Hf O O Hf O O O O Hf O Hf Hf O O O O Hf O Hf O O Hf O O O Hf Hf O O Hf Hf Hf Hf O Hf Hf O O Hf Sc P O Sc O Sc O Sc P O O O O Sc O O O O O O O Sc", "tags": "1010001111111110011110001100010101011111001110111010111000000010011100001121121121221222111112221212112112221122111122222121122111112122222122211111111111111111111111", "positions_angstrom": [[6.876, 6.927, 10.806], [4.009, 0.845, 5.652], [2.779, 4.229, 12.582], [4.506, 9.771, 5.767], [3.148, 3.468, 6.119], [2.521, 4.906, 6.716], [4.178, 3.848, 8.934], [9.522, 2.913, 8.988], [8.649, 4.374, 14.923], [0.736, 4.781, 10.971], [1.435, 2.37, 11.671], [5.327, 9.893, 12.137], [4.041, 6.909, 10.566], [0.572, 5.206, 13.548], [6.292, 2.447, 12.448], [4.399, 2.02, 8.012], [7.486, 9.611, 5.958], [3.099, 2.759, 11.802], [4.768, 2.971, 12.731], [3.404, 1.149, 12.11], [7.68, 9.572, 11.181], [7.993, 0.663, 5.817], [10.472, 0.589, 6.201], [8.596, 8.468, 5.544], [6.325, 10.402, 10.983], [8.544, 7.67, 12.671], [9.773, 7.464, 6.1], [3.448, 8.718, 5.056], [9.188, 4.302, 8.229], [3.739, 10.112, 12.405], [3.411, 1.947, 6.714], [7.88, 7.494, 14.152], [0.634, 7.739, 5.21], [0.487, 3.198, 10.712], [2.069, 1.305, 7.373], [3.557, 9.728, 13.962], [2.902, 9.16, 11.419], [8.123, 8.003, 11.136], [1.566, 5.26, 12.275], [9.334, 2.924, 10.619], [2.666, 6.396, 6.008], [0.243, 10.16, 8.597], [9.41, 8.088, 10.126], [3.529, 3.214, 10.265], [1.974, 6.796, 12.041], [9.349, 5.873, 6.027], [5.72, 10.009, 9.56], [2.613, 7.685, 10.845], [1.51, 7.915, 9.644], [8.902, 1.745, 8.095], [6.549, 1.53, 11.15], [9.834, 4.478, 6.741], [5.407, 4.852, 9.521], [7.212, 4.583, 14.161], [0.665, 2.853, 9.12], [1.863, 9.152, 6.896], [10.144, 7.732, 7.677], [6.03, 9.548, 5.185], [9.42, 3.087, 5.935], [0.948, 4.583, 6.89], [9.185, 1.55, 6.495], [3.348, 5.159, 8.073], [5.5, 6.459, 9.964], [7.209, 9.273, 7.521], [2.166, 7.961, 5.782], [7.201, 3.765, 12.745], [0.086, 8.514, 9.042], [6.921, 6.156, 14.033], [1.078, 0.036, 7.257], [4.611, 9.432, 7.365], [5.838, 8.989, 8.319], [5.655, 7.423, 8.708], [9.041, 2.679, 18.257], [3.544, 4.355, 20.017], [2.094, 4.39, 23.757], [7.821, 1.448, 16.372], [8.627, 7.908, 19.302], [4.533, 0.881, 23.807], [7.107, 0.186, 15.114], [8.749, 4.405, 20.125], [2.129, 2.644, 21.8], [6.222, 3.842, 15.274], [2.093, 0.89, 23.754], [7.346, 7.885, 23.758], [8.735, 0.631, 19.668], [5.971, 4.385, 22.284], [0.722, 4.387, 22.282], [8.639, 6.134, 23.382], [1.007, 4.407, 20.167], [7.651, 2.573, 19.725], [5.835, 6.102, 18.23], [2.107, 6.164, 19.695], [9.107, 7.178, 15.185], [4.536, 4.383, 23.808], [5.97, 0.883, 22.285], [9.784, 0.886, 23.81], [9.498, 9.719, 17.036], [2.131, 9.635, 21.8], [0.987, 9.569, 15.408], [9.786, 4.385, 23.807], [2.877, 1.74, 15.273], [1.021, 7.942, 20.166], [10.102, 2.638, 21.992], [1.07, 0.924, 20.188], [8.404, 5.289, 17.823], [8.637, 9.633, 23.383], [10.107, 9.638, 21.994], [4.854, 2.633, 21.994], [7.47, 9.568, 19.699], [3.719, 2.648, 17.929], [7.381, 6.136, 21.798], [10.105, 6.136, 21.988], [5.216, 0.812, 16.066], [4.861, 4.324, 18.556], [6.15, 7.914, 20.08], [10.16, 4.377, 18.569], [8.636, 2.635, 23.384], [4.856, 9.632, 21.992], [7.382, 9.63, 21.801], [7.345, 4.387, 23.754], [2.095, 7.884, 23.751], [5.04, 0.902, 18.152], [2.132, 6.132, 21.795], [10.336, 5.646, 15.217], [0.246, 4.188, 16.53], [4.856, 6.133, 21.991], [0.72, 0.889, 22.284], [3.618, 0.85, 19.736], [1.084, 9.73, 18.289], [6.221, 4.348, 20.12], [2.423, 9.657, 19.669], [2.468, 2.557, 19.763], [9.787, 7.884, 23.804], [0.527, 6.259, 18.373], [0.722, 7.884, 22.279], [5.974, 7.883, 22.284], [3.386, 6.132, 23.38], [3.386, 2.635, 23.383], [4.536, 7.882, 23.808], [7.532, 6.02, 19.518], [3.387, 9.632, 23.382], [7.379, 2.634, 21.801], [7.342, 0.884, 23.754], [4.957, 7.982, 18.158], [1.798, 2.896, 16.426], [10.233, 10.351, 15.781], [0.266, 1.234, 16.332], [10.316, 0.95, 18.418], [3.36, 4.591, 15.724], [7.875, 3.328, 16.596], [9.202, 10.481, 14.672], [10.348, 8.14, 18.301], [3.045, 5.96, 16.357], [6.226, 0.907, 20.021], [6.438, 1.476, 13.775], [4.076, 7.112, 16.391], [7.007, 8.723, 14.726], [2.934, 10.234, 15.64], [1.106, 2.668, 18.32], [6.278, 9.591, 18.049], [3.466, 7.789, 19.466], [3.731, 9.751, 17.742], [6.301, 2.807, 18.131], [3.046, 5.523, 17.902], [1.695, 6.494, 15.903], [4.7, 2.483, 14.801]]}, "run_times": ["melt and quench of 2 cells with the learned potential PET-MAD, 64 runs (166 atoms): 2,189 to 5,757 s each on 4 vCPUs (AMD EPYC, Intel Xeon).", "r²SCAN relaxation, 128 runs (166 atoms): 149 to 872 s each on 16 vCPUs (AMD EPYC, Intel Xeon).", "HSE06 single point, 4 runs (166 atoms): 520 to 951 s each on 16 vCPUs (AMD EPYC, Intel Xeon)."]}